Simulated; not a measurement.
{"formula": "Sr2NiIrIn4", "space_group": "Amm2", "property": "electric field gradients and quadrupole couplings", "method": {"name": "r²SCAN", "program": "our DFT code", "known_error": "These runs use's own PAW data, which differ from the ground state's."}, "notes": ["The gradients are for atoms at rest. Vzz is the tensor's principal value of largest size. A coupling is the size of eQVzz/h, for the isotope's tabulated quadrupole moment Q (Stone, IAEA, INDC(NDS)-0833, 2021). A site's number counts its element's sites in the structure's order.", "Spin–orbit coupling is left out, which can move the gradients at and beside Ir and In. In our tests it moved some heavy elements' by next to nothing, and Bi's in Bi₂Se₃ by over half."], "caution": "Some of these results are doubtful; see the notes after them.", "structure": {"cell": {"a": 7.841, "b": 4.391, "c": 11.092}, "sites": [["Sr", "2a", 0, 0, 0], ["Sr", "2b", 0.5, 0, 0.1119], ["Ni", "2a", 0, 0, 0.2741], ["Ir", "2b", 0.5, 0, 0.8347], ["In", "4c", 0.1902, 0, 0.7134], ["In", "4c", 0.2993, 0, 0.3935]], "relaxed_in": "r²SCAN", "starting_structure": "a calculated one from the Open Quantum Materials Database"}, "values": {"sites": {"Sr1": {"Vzz_1e21_V_per_m2": 5.02, "asymmetry": 0.62, "isotope": "87Sr", "quadrupole_coupling_size_MHz": 37.0, "highest_NQR_line_MHz": 5.98}, "Sr2": {"Vzz_1e21_V_per_m2": -6.95, "asymmetry": 0.85, "isotope": "87Sr", "quadrupole_coupling_size_MHz": 51.2, "highest_NQR_line_MHz": 8.02}, "Ni": {"Vzz_1e21_V_per_m2": -1.78, "asymmetry": 0.77, "isotope": "61Ni", "quadrupole_coupling_size_MHz": 6.99, "highest_NQR_line_MHz": 3.82}, "Ir": {"Vzz_1e21_V_per_m2": 15.3, "asymmetry": 0.01, "Vzz_axis": "along c (towards a neighbouring Sr)", "isotope": "191Ir", "quadrupole_coupling_size_MHz": 302, "highest_NQR_line_MHz": 151}, "In1": {"Vzz_1e21_V_per_m2": 10.5, "asymmetry": 0.43, "isotope": "115In", "quadrupole_coupling_size_MHz": 196, "highest_NQR_line_MHz": 32.2}, "In2": {"Vzz_1e21_V_per_m2": 11.7, "asymmetry": 0.08, "isotope": "115In", "quadrupole_coupling_size_MHz": 219, "highest_NQR_line_MHz": 36.4}}}, "ground_state": {"method": "r²SCAN", "program": "our DFT code", "energy_above_hull_meV_per_atom": 31, "magnetic_order": "none"}, "notes_on_the_results": {"notes": ["By Löwdin's projections in our DFT code, Ir's d orbitals hold 8.27 electrons, and dxy + dx²−y² − (dxz + dyz)/2 − dz² is −0.13, with z along the axis of Vzz. These counts move charge from anions to cations, so they compare only between sites with like neighbours, and to about 0.03 electron. A positive imbalance makes Vzz more positive, but uneven p orbitals, which aren't counted, often outweigh it.", "The gradient at Ir is less sure than the known error says.", "The gradient at Ni is less sure than the known error says. In our repeats of gradients over 0.3 × 10²¹ V/m² that passed our other checks, our DFT code's and VASP's sizes differed by over a quarter at 17 of 48 sites of Ni, against 4% of the sites of most other elements.", "At Sr1, Sr2, Ni, In1 and In2, a coarser mesh of k-points may change the gradient by up to a quarter, or by 0.04 × 10²¹ V/m² where it is small.", "Where the asymmetry is near 1, Vzz's sign and axis say little."]}, "run_times": {"this_property": ["Our DFT code, r²SCAN single point with electric field gradients (8 atoms, 2,160 k-points): 2.5 min on 4 vCPUs (Intel Xeon).", "Our DFT code, r²SCAN single point with electric field gradients on a coarser k-mesh as a check (8 atoms, 960 k-points): 85 s on 4 vCPUs (Intel Xeon).", "Our DFT code, r²SCAN single point (8 atoms, 540 k-points): 70 s on 4 vCPUs (AMD EPYC).", "Together these used 20 vCPU-minutes."]}}